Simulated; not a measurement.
{"formula": "LaCuIn6", "space_group": "P4/mmm", "property": "relaxed structure and formation energy", "method": {"name": "r²SCAN", "program": "dft", "known_error": "On alloys and other crystals with few anions or none in our tests, it missed measured formation enthalpies by 0.05 eV per atom and volumes by 1.5% on average. Its competing phases and elements may have used any of our builds. Put on one zero, their energies agreed within 0.13 meV per atom in nine of ten, but about one magnetic run in fifty ended in another state."}, "notes": ["A learned potential took the relaxation's first steps, and DFT finished it. No distortion of lower symmetry was looked for, except any that an order of spins or orbitals brings, so the crystal may be unstable against one.", "The hull is built from a list of measured and predicted phases of these elements, in the same method. Most of those were relaxed by a learned potential and then loosely by DFT, which in a few left the potential's cell as it was.", "In our tests the cohesive energies of 22 transition metals missed by 0.4 eV per atom on average, and a compound carries its elements' errors in proportion.", "The states at the Fermi level are averaged over about 0.1 eV.", "A label such as In1 counts that element's sites, in the structure's order.", "The formation energy is relative to double hcp La, fcc Cu and tetragonal In.", "Our list of phases has no other structure of this formula, so none was compared."], "structure": {"cell": {"a": 4.799, "c": 8.729}, "sites": [["La", "1a", 0, 0, 0], ["Cu", "1b", 0, 0, 0.5], ["In", "2h", 0.5, 0.5, 0.1537], ["In", "4i", 0, 0.5, 0.3348]], "relaxed_in": "r²SCAN", "before_relaxation": {"source": "a calculated one from the Alexandria database", "space_group": "P4/mmm", "cell": {"a": 4.838, "c": 8.871}, "sites": [["La", "1a", 0, 0, 0], ["Cu", "1b", 0, 0, 0.5], ["In", "2h", 0.5, 0.5, 0.1525], ["In", "4i", 0, 0.5, 0.3344]]}}, "values": {"formation_energy_eV_per_atom": -0.266, "energy_above_hull_meV_per_atom": 65, "cohesive_energy_eV_per_atom": 3.04, "band_gap_eV": 0.0, "states_at_fermi_level_per_eV_per_atom": 0.29, "unenhanced_sommerfeld_coefficient_mJ_per_K2_per_mol_of_atoms": 0.67, "density_g_per_cm3": 7.36, "volume_Å3_per_atom": 25.12, "magnetic_order": "none", "dimensions_of_bonding": 3, "is_polar": false, "nearest_neighbours_Å": {"In–In": 2.68, "Cu–In": 2.8, "La–In": 3.65}, "neighbours": {"La": "16 In (8 at 3.65 and 8 at 3.78 Å)", "Cu": "8 In at 2.80 Å [cube]", "In1": "5 In (1 at 2.68 and 4 at 2.87 Å) and 4 La at 3.65 Å", "In2": "2 Cu at 2.80 Å, 7 In (2 at 2.87, 1 at 2.88 and 4 at 3.39 Å) and 2 La at 3.78 Å"}, "lowest_mixture_of_other_formulas": [{"formula": "CuIn2", "space_group": "Fm-3m", "share_of_atoms": 0.375, "formation_energy_eV_per_atom": -0.078, "structure_is_by_analogy": true}, {"formula": "LaIn3", "space_group": "P6_3/mmc", "share_of_atoms": 0.333, "formation_energy_eV_per_atom": -0.598, "structure_is_by_analogy": true}, {"formula": "LaIn6", "space_group": "P4/nbm", "share_of_atoms": 0.292, "formation_energy_eV_per_atom": -0.353, "structure_is_by_analogy": true}], "energy_above_that_mixture_meV_per_atom": 65}, "notes_on_the_results": {"notes": ["No lower state came from starting with parallel or opposed spins.", "Its electrons could fill whole bands, but these overlap the next by at least 1.35 eV."]}, "run_times": {"relaxation_and_ground_state": ["The learned potential PET-MAD, first guess at the structure, which DFT may not use (8 atoms): 13 s on 4 vCPUs (AMD EPYC).", "r²SCAN single point, 11 runs: from 8 s (8 atoms, 192 k-points, light settings) to 38 s (16 atoms, 96 k-points, spin-polarised, light settings) on 4 vCPUs (Intel Xeon), summing to 3.4 min.", "r²SCAN single point (16 atoms, 128 k-points, spin-polarised, light settings): 15 s on 16 vCPUs (Intel Xeon).", "r²SCAN relaxation (8 atoms, 192 k-points, 6 steps): 22 s on 4 vCPUs (Intel Xeon).", "r²SCAN single point with band energies (8 atoms, 216 k-points, bands at 121 k-points): 27 s on 4 vCPUs (Intel Xeon).", "Together these used 22 vCPU-minutes."]}}